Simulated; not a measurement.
{"material": "amorphous Ge₀.₆Al₀.₄O₁.₈ on 4H-SiC", "family": "amorphous insulators on GaN and silicon carbide", "design": {"channel": "4H-SiC", "host": "Ge", "guest": "Al", "share": 0.4, "nitrogen": 0}, "what": "one cell of amorphous Ge₀.₆Al₀.₄O₁.₈", "formula": "Al16Ge24O72", "method": "Quenched from the melt with the learned potential PET-MAD, which also gave the vibrations, and relaxed with its cell in r²SCAN (our DFT code). The gap with vibrations is from one snapshot, so its difference from the gap at rest is noisy. A gap is at Γ. It passes over one filled level for every 20 anions, and up to as many empty ones that are spread over fewer than ten atoms. The optical permittivity is from r²SCAN in VASP.", "check_against_measurements": {"summary": "Barriers for holes were compared with 18 photoemission values from three groups, mostly of simple oxides on GaN. A change of insulator within one group's values was 0.63 eV off, against 1.03 eV for predicting no change, but among the metal oxides alone it was hardly better than predicting no change. Barriers for electrons failed the same check (1.6 eV off, no better than no change), and oxynitrides, the interface's own dipole and the other properties are unchecked.", "properties": {"barrier for holes": {"bar": "missed, with an error in a change of 0.63 eV, where 0.5 was allowed and predicting no change gives 1.03", "least_change_taken_as_resolved": "0.65 eV"}}, "failed": {"barrier for electrons": "an error in a change of 1.63 eV, against a bar of 0.50 and 1.60 for predicting no change"}}, "known_limit": "Against 12 measured cases on GaN and SiC, ten of this method's conduction edges were within about 0.8 eV, as often high as low. MgO's was about 3 eV too low, and that of an oxide of Al and Ti 1.5 eV too high. So a change in the barrier for electrons between insulators was no better than predicting none.", "caveats": ["By our own rule, a cell is partly crystallised if its cations' strongest Bragg peak is over half a perfect crystal's. Glassy ones have 0.15 to 0.4 of it, and some lie between.", "The hybrid's gaps of these glasses can miss those of real films by about 2 eV either way. Silica's is 9.9 eV against a measured 8.9 (Afanas'ev and Stesmans, 2000), and MgO's barriers on GaN are 2.3 eV for holes and 0.1 for electrons, against a measured 1.2 and 2.8 (Supardan and colleagues, 2019)."], "quench_ps": 14.1, "partly_crystallised": false, "density_g_cm3": 3.301, "optical_permittivity_zz": 2.515, "gap_ev": {"r2scan": 3.732, "hse06": 4.905, "dielectric_dependent_pbe0": 7.226, "dielectric_dependent_pbe0_with_vibrations": 6.917}, "cations": {"Al": {"anions_around": 4.188, "median_bond_angstrom": 1.768}, "Ge": {"anions_around": 4.25, "median_bond_angstrom": 1.755}}, "largest_force_left_ev_angstrom": 0.036, "structure_from_learned_potential": {"lattice_angstrom": [[11.879, 0.0, 0.0], [0.0, 11.879, 0.0], [0.0, 0.0, 11.879]], "sites_fractional": [["Ge", 0.1129, 0.0561, 0.5002], ["Al", 0.7285, 0.286, 0.0541], ["O", 0.7986, 0.1942, 0.1507], ["Ge", 0.9881, 0.0487, 0.7284], ["O", 0.1209, 0.1991, 0.4873], ["O", 0.4137, 0.207, 0.1059], ["Ge", 0.3481, 0.2613, 0.3461], ["Ge", 0.5625, 0.8974, 0.1956], ["Ge", 0.4279, 0.2634, 0.6104], ["O", 0.1095, 0.1085, 0.8245], ["Ge", 0.9041, 0.6815, 0.3285], ["O", 0.0999, 0.9099, 0.7227], ["O", 0.085, 0.009, 0.3616], ["O", 0.357, 0.5928, 0.8891], ["O", 0.4919, 0.0632, 0.9157], ["O", 0.1471, 0.4457, 0.4857], ["O", 0.3288, 0.2934, 0.4971], ["O", 0.6144, 0.0534, 0.1761], ["O", 0.5369, 0.5944, 0.2885], ["Ge", 0.4811, 0.6511, 0.1712], ["O", 0.4516, 0.9688, 0.1102], ["O", 0.2422, 0.371, 0.0874], ["O", 0.8132, 0.2975, 0.9249], ["Ge", 0.3172, 0.888, 0.1016], ["O", 0.9416, 0.4341, 0.0688], ["Ge", 0.5277, 0.8642, 0.4616], ["O", 0.2058, 0.7741, 0.826], ["O", 0.7126, 0.4171, 0.112], ["O", 0.3787, 0.1459, 0.6753], ["O", 0.1902, 0.1311, 0.0803], ["O", 0.6584, 0.8261, 0.1141], ["Ge", 0.5132, 0.1056, 0.0722], ["Ge", 0.5915, 0.2551, 0.4183], ["Al", 0.45, 0.5335, 0.9823], ["O", 0.476, 0.1921, 0.3436], ["O", 0.2941, 0.7381, 0.6202], ["Ge", 0.2833, 0.2415, 0.0457], ["Ge", 0.541, 0.3875, 0.7984], ["O", 0.2443, 0.9442, 0.2102], ["Al", 0.7949, 0.2559, 0.7744], ["Al", 0.6089, 0.1392, 0.8679], ["Ge", 0.3354, 0.6816, 0.4932], ["O", 0.215, 0.6709, 0.4105], ["O", 0.8018, 0.7462, 0.4151], ["O", 0.9925, 0.6053, 0.4166], ["O", 0.9095, 0.1717, 0.7459], ["Al", 0.4788, 0.4933, 0.3785], ["O", 0.7069, 0.1822, 0.3759], ["O", 0.4808, 0.9842, 0.5275], ["Ge", 0.7474, 0.502, 0.6922], ["Al", 0.2336, 0.8502, 0.6877], ["O", 0.2884, 0.9742, 0.9674], ["O", 0.4095, 0.5553, 0.4905], ["O", 0.4984, 0.4049, 0.9362], ["Al", 0.1681, 0.069, 0.2273], ["Al", 0.1532, 0.0439, 0.9624], ["O", 0.8471, 0.0179, 0.2565], ["Al", 0.7308, 0.106, 0.2574], ["Ge", 0.0609, 0.8432, 0.8506], ["O", 0.6144, 0.5057, 0.7584], ["Al", 0.9736, 0.9415, 0.2809], ["O", 0.0573, 0.3481, 0.8764], ["O", 0.9186, 0.943, 0.8078], ["O", 0.8445, 0.5759, 0.2441], ["O", 0.7353, 0.574, 0.5652], ["O", 0.9923, 0.0325, 0.582], ["O", 0.0724, 0.9233, 0.9703], ["O", 0.9852, 0.185, 0.0262], ["O", 0.4286, 0.3731, 0.7061], ["O", 0.7158, 0.0576, 0.8253], ["Ge", 0.3191, 0.7294, 0.9117], ["Al", 0.3671, 0.0176, 0.609], ["O", 0.241, 0.1876, 0.2862], ["O", 0.5544, 0.6365, 0.0366], ["O", 0.8015, 0.3692, 0.6832], ["O", 0.7916, 0.6277, 0.024], ["O", 0.2719, 0.7569, 0.0514], ["Ge", 0.9561, 0.3211, 0.9774], ["O", 0.6183, 0.1978, 0.0075], ["Al", 0.1781, 0.3191, 0.5428], ["Al", 0.6851, 0.7245, 0.014], ["O", 0.4147, 0.7828, 0.4198], ["Al", 0.3997, 0.9535, 0.87], ["O", 0.0307, 0.026, 0.1669], ["Al", 0.7962, 0.9556, 0.8908], ["O", 0.7482, 0.8037, 0.8908], ["O", 0.5629, 0.2344, 0.5617], ["O", 0.9773, 0.7246, 0.8532], ["O", 0.4416, 0.7918, 0.1897], ["Ge", 0.904, 0.0857, 0.1091], ["O", 0.2313, 0.9825, 0.5556], ["O", 0.6306, 0.263, 0.7902], ["Ge", 0.1279, 0.5539, 0.3914], ["O", 0.2767, 0.2334, 0.898], ["O", 0.5843, 0.3976, 0.401], ["O", 0.3809, 0.5491, 0.12], ["O", 0.3669, 0.4045, 0.2996], ["Ge", 0.7458, 0.7202, 0.5469], ["O", 0.6169, 0.7902, 0.5528], ["O", 0.8298, 0.9948, 0.0253], ["Al", 0.2748, 0.4651, 0.1921], ["O", 0.1555, 0.5151, 0.2531], ["O", 0.966, 0.7985, 0.2675], ["Ge", 0.1552, 0.2559, 0.8148], ["O", 0.8245, 0.5772, 0.7926], ["O", 0.5984, 0.9064, 0.3373], ["O", 0.824, 0.7754, 0.6613], ["Ge", 0.8217, 0.5164, 0.1125], ["O", 0.4385, 0.8168, 0.9034], ["O", 0.1868, 0.3063, 0.6867], ["Ge", 0.8416, 0.7214, 0.7977], ["O", 0.3474, 0.9391, 0.7339]]}, "structure_after_r2scan": {"lattice_angstrom": [[11.987, 0.179, -0.109], [0.179, 11.65, -0.138], [-0.109, -0.138, 11.99]], "sites_fractional": [["Ge", 0.1152, 0.0472, 0.5026], ["Al", 0.728, 0.2876, 0.0506], ["O", 0.802, 0.1944, 0.1453], ["Ge", 0.9918, 0.043, 0.7239], ["O", 0.1369, 0.1898, 0.5026], ["O", 0.4115, 0.2146, 0.1041], ["Ge", 0.3495, 0.2644, 0.3473], ["Ge", 0.5619, 0.9012, 0.196], ["Ge", 0.434, 0.2617, 0.6076], ["O", 0.1145, 0.1098, 0.8209], ["Ge", 0.9032, 0.6808, 0.3294], ["O", 0.0964, 0.9084, 0.7216], ["O", 0.0888, 0.0098, 0.3613], ["O", 0.3582, 0.5895, 0.8897], ["O", 0.4954, 0.0599, 0.9184], ["O", 0.1504, 0.4349, 0.4698], ["O", 0.3338, 0.2964, 0.4972], ["O", 0.6159, 0.0568, 0.1768], ["O", 0.5412, 0.5941, 0.2914], ["Ge", 0.4894, 0.6508, 0.1724], ["O", 0.4512, 0.9747, 0.1117], ["O", 0.2355, 0.3801, 0.0952], ["O", 0.8083, 0.2916, 0.9225], ["Ge", 0.3191, 0.8922, 0.1013], ["O", 0.9358, 0.423, 0.0708], ["Ge", 0.519, 0.8581, 0.4575], ["O", 0.2041, 0.7731, 0.8233], ["O", 0.709, 0.4217, 0.1091], ["O", 0.3761, 0.1504, 0.6723], ["O", 0.1854, 0.1407, 0.0835], ["O", 0.6586, 0.8283, 0.1144], ["Ge", 0.5133, 0.11, 0.0735], ["Ge", 0.5916, 0.2492, 0.4191], ["Al", 0.4544, 0.5347, 0.9832], ["O", 0.4762, 0.1887, 0.3425], ["O", 0.3212, 0.7476, 0.6338], ["Ge", 0.2781, 0.2485, 0.0481], ["Ge", 0.5409, 0.3938, 0.7931], ["O", 0.2492, 0.9494, 0.2116], ["Al", 0.7848, 0.2341, 0.7745], ["Al", 0.6033, 0.1424, 0.8705], ["Ge", 0.3336, 0.6872, 0.5022], ["O", 0.1936, 0.6804, 0.4595], ["O", 0.803, 0.7431, 0.4198], ["O", 0.9897, 0.5913, 0.4077], ["O", 0.9128, 0.1682, 0.7449], ["Al", 0.4806, 0.4952, 0.3786], ["O", 0.7099, 0.1817, 0.3725], ["O", 0.4778, 0.9771, 0.5358], ["Ge", 0.7471, 0.4914, 0.69], ["Al", 0.2346, 0.8543, 0.6894], ["O", 0.2853, 0.9818, 0.9722], ["O", 0.4039, 0.5566, 0.4853], ["O", 0.5041, 0.4057, 0.9312], ["Al", 0.1688, 0.0754, 0.2282], ["Al", 0.1454, 0.0516, 0.9639], ["O", 0.8506, 0.0151, 0.2507], ["Al", 0.7369, 0.1092, 0.2514], ["Ge", 0.0585, 0.8411, 0.8479], ["O", 0.6159, 0.5101, 0.7551], ["Al", 0.9789, 0.9425, 0.2805], ["O", 0.0532, 0.3476, 0.8792], ["O", 0.918, 0.9405, 0.803], ["O", 0.8365, 0.5857, 0.2368], ["O", 0.7392, 0.5613, 0.5626], ["O", 0.993, 0.0287, 0.5767], ["O", 0.0723, 0.926, 0.9661], ["O", 0.9834, 0.1702, 0.0119], ["O", 0.4313, 0.3802, 0.6975], ["O", 0.7231, 0.0741, 0.8251], ["Ge", 0.3174, 0.7294, 0.9107], ["Al", 0.3649, 0.0145, 0.6147], ["O", 0.2391, 0.1943, 0.2906], ["O", 0.5587, 0.6366, 0.0379], ["O", 0.7901, 0.351, 0.6847], ["O", 0.7924, 0.6255, 0.0153], ["O", 0.2719, 0.7602, 0.0488], ["Ge", 0.9512, 0.3125, 0.9709], ["O", 0.6159, 0.2003, 0.0097], ["Al", 0.1851, 0.3192, 0.5467], ["Al", 0.6859, 0.727, 0.0109], ["O", 0.4018, 0.7829, 0.4154], ["Al", 0.3944, 0.9573, 0.8764], ["O", 0.0333, 0.0269, 0.1681], ["Al", 0.7985, 0.9573, 0.8847], ["O", 0.7476, 0.8046, 0.8872], ["O", 0.5659, 0.2222, 0.5597], ["O", 0.9776, 0.7207, 0.8466], ["O", 0.4446, 0.7941, 0.1872], ["Ge", 0.9057, 0.0799, 0.1038], ["O", 0.231, 0.9681, 0.5621], ["O", 0.6209, 0.2607, 0.788], ["Ge", 0.1322, 0.56, 0.3979], ["O", 0.2739, 0.2405, 0.9014], ["O", 0.5823, 0.3952, 0.4108], ["O", 0.3898, 0.5492, 0.1197], ["O", 0.3726, 0.4061, 0.2982], ["Ge", 0.742, 0.7101, 0.5443], ["O", 0.608, 0.7722, 0.5406], ["O", 0.8298, 0.9878, 0.0215], ["Al", 0.2831, 0.4758, 0.1941], ["O", 0.1812, 0.5511, 0.2625], ["O", 0.9694, 0.7968, 0.2764], ["Ge", 0.1551, 0.2598, 0.8124], ["O", 0.8287, 0.5679, 0.7877], ["O", 0.5885, 0.9064, 0.3389], ["O", 0.8116, 0.7715, 0.6623], ["Ge", 0.8193, 0.5164, 0.1083], ["O", 0.4341, 0.817, 0.906], ["O", 0.1842, 0.3226, 0.6913], ["Ge", 0.8402, 0.7152, 0.7949], ["O", 0.3399, 0.9493, 0.7429]]}, "run_times": ["r²SCAN and HSE06 on the channel's crystal in our DFT code (8 atoms): 8 s on 16 vCPUs (Intel Xeon).", "melt, quench and vibrations of the glass with PET-MAD, 6 runs (112 atoms): 2,410 to 2,509 s each on 4 vCPUs (AMD EPYC).", "r²SCAN relaxation of the glass in our DFT code, 6 runs (112 atoms): 117 to 485 s each on 16 vCPUs (AMD EPYC, Intel Xeon).", "levels of the glass in our DFT code, once with HSE06 and twice with dielectric-dependent PBE0, 6 runs (112 atoms): 287 to 1,444 s each on 16 vCPUs (AMD EPYC, Intel Xeon).", "melt and quench of the insulator on the channel with PET-MAD, 10 runs (292 atoms): 1,281 to 2,148 s each on 16 vCPUs (AMD EPYC, Intel Xeon).", "r²SCAN relaxation of the stack in our DFT code, 10 runs (388 atoms): 254 to 782 s each on 16 vCPUs (Intel Xeon)."]}